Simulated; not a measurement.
{"material": "amorphous Si₃₆Ge₈Se₅₆", "family": "selector and phase-change alloys", "design": {"base": "Se", "second": "Si", "second_percent": 36, "third": "Ge", "third_percent": 8, "fourth": null, "fourth_percent": 0}, "nominal_atomic_percent": {"Ge": 8.0, "Se": 56.0, "Si": 36.0}, "method": "One cell of this glass, which learned potentials quenched from the melt and DFT then relaxed. One cell's values scatter about the glass's. The melts were cooled under a load, which was chosen to bring six trial glasses near their measured densities. So fast a quench leaves more disorder than a real glass has, and the composition may really crystallise or unmix. VASP then calculated the cells in r²SCAN+rVV10 at one k-point, without spin. A cell counts as relaxed if no force is over 0.15 eV/Å. A learned potential proposes how the ions follow a strain or a field, and directions in which it slides are pinned. That can leave one cell's modulus a fifth too high. The moduli are Voigt's averages, an upper bound. Neighbours are counted within 0.4 Å of the sum of their covalent radii but not across four-membered rings, and their means are over the atoms. The mean bond length averages each kind of bond's median. The formation energy is from the elements' crystals and molecules, whose runs had their own cutoff and k-meshes, with no correction. The electrons' responses are plain r²SCAN's. The spectrum is of independent electrons on a finer mesh, with the empty bands raised by HSE06's shift. Tauc's line is fitted where α is 100,000 to 400,000 per cm. The index is at 1550 nm, from that spectrum alone. The index leaves out the defects' absorption, below the Tauc gap or under 0.25 eV in r²SCAN. A nearly gapless cell's index can be a fifth from the others'.", "check_against_measurements": {"summary": "Against measurements on chalcogenide films and glasses, this method's mean error, and its root-mean-square error in a change, were: density 3% low and 4% (32 cases, and 1 with no value); Young's modulus 14% low and 20% (32 cases); index 7% high and 11% (18 cases); dielectric constant κ 4% high and 24% (8 cases, and 2 with no value); Tauc gap 22% low and 29% (27 cases). Over amorphous materials of all sorts, they were 1% high and 2% for 50 bond lengths, and 1% high and 13% for 53 coordination numbers. Between like materials the Tauc gap did no better than predicting no change. There were too few cases to judge dielectric constant κ. No formation energy or thermal conductivity was compared.", "properties": {"density": {"bar": "met", "least_change_taken_as_resolved": "10%"}, "Young's modulus": {"bar": "missed, with an error in a change of 20%, against a bar of 13% and 44% for predicting no change", "least_change_taken_as_resolved": "22%"}, "refractive index": {"bar": "missed, with an error in a change of 11%, against a bar of 3.5% and 22% for predicting no change", "least_change_taken_as_resolved": "13%"}, "mean bond length": {"bar": "missed, with an error in a change of 2.7% among films, against a bar of 2% and 22% for predicting no change", "least_change_taken_as_resolved": "4%"}, "mean coordination number": {"bar": "missed, with an error in a change of 13% (15% among films), against a bar of 10% and 69% for predicting no change", "least_change_taken_as_resolved": "17%"}}, "failed": {"Tauc gap, between like materials": "an error in a change of 29%, against a bar of 9% and 24% for predicting no change"}}, "atoms_in_the_cell": {"Ge": 8, "Se": 56, "Si": 36}, "density_g_per_cm3": 3.367, "youngs_modulus_gpa": 19.638, "mean_coordination": 2.9, "mean_bond_length_angstrom": 2.332, "formation_energy_ev_per_atom": -0.281, "bulk_modulus_gpa": 15.191, "shear_modulus_gpa": 7.644, "failures": [], "structure_from_the_learned_potential": {"cubic_cell_side_angstrom": 14.35, "positions_angstrom": {"Ge": [[13.96, 9.736, 7.08], [7.697, 5.324, 6.628], [13.964, 12.181, 6.517], [12.457, 13.82, 14.184], [13.418, 1.454, 9.599], [11.499, 12.233, 5.837], [5.014, 8.353, 11.703], [0.916, 12.992, 8.374]], "Se": [[7.514, 7.043, 2.456], [5.557, 12.375, 2.638], [8.374, 13.842, 4.638], [6.819, 0.236, 0.032], [13.779, 2.841, 2.217], [9.038, 7.186, 6.081], [4.986, 2.617, 12.271], [6.409, 4.223, 4.963], [1.877, 7.038, 1.279], [1.879, 4.21, 13.581], [3.139, 11.421, 5.485], [0.733, 2.405, 11.043], [11.982, 9.555, 5.492], [4.927, 12.065, 12.101], [10.704, 6.267, 10.894], [4.99, 6.476, 13.275], [2.835, 9.483, 8.474], [11.204, 2.286, 9.986], [12.84, 1.814, 13.373], [0.788, 7.568, 4.738], [7.714, 10.166, 4.753], [4.792, 12.665, 8.48], [7.145, 10.132, 14.266], [3.71, 9.911, 0.715], [12.488, 5.904, 6.791], [9.054, 2.696, 12.746], [4.745, 7.67, 4.47], [12.275, 8.253, 2.204], [0.827, 4.212, 7.828], [1.398, 14.148, 3.478], [1.572, 13.186, 12.808], [4.225, 5.603, 7.944], [9.62, 10.031, 10.372], [1.731, 6.579, 10.616], [1.833, 9.699, 12.135], [12.065, 13.477, 3.764], [4.767, 0.508, 5.2], [7.088, 5.296, 10.576], [2.346, 3.284, 4.536], [13.667, 7.198, 12.893], [9.446, 3.8, 7.095], [4.288, 2.306, 1.742], [13.19, 9.109, 9.293], [6.991, 4.202, 0.648], [0.44, 10.754, 2.941], [11.524, 12.626, 9.319], [10.022, 8.189, 13.716], [9.241, 12.022, 1.76], [10.478, 4.826, 3.655], [9.998, 1.436, 1.799], [13.128, 2.088, 5.599], [6.897, 8.346, 8.672], [10.233, 13.822, 12.788], [12.71, 10.746, 12.451], [3.582, 1.739, 8.563], [11.19, 4.713, 0.026]], "Si": [[5.014, 4.791, 11.632], [1.117, 12.162, 4.662], [5.865, 2.32, 0.084], [2.519, 1.055, 5.045], [0.053, 3.543, 4.336], [9.441, 8.082, 11.514], [13.556, 13.464, 9.999], [13.678, 12.856, 12.267], [2.786, 11.703, 9.162], [11.482, 6.531, 13.057], [2.725, 11.718, 11.521], [6.428, 8.832, 3.387], [12.281, 6.112, 3.064], [5.699, 10.311, 1.719], [3.729, 13.353, 6.583], [5.107, 10.135, 13.278], [13.691, 5.794, 4.848], [0.022, 2.121, 7.486], [9.992, 13.786, 2.993], [13.569, 9.069, 3.899], [7.165, 7.705, 10.854], [1.976, 0.595, 7.356], [2.104, 3.228, 9.437], [13.088, 4.838, 1.339], [3.34, 5.103, 10.01], [10.478, 5.43, 5.853], [3.301, 5.534, 0.39], [2.906, 8.515, 10.528], [7.658, 12.06, 3.439], [11.86, 10.607, 10.334], [10.995, 1.635, 12.132], [6.345, 6.154, 8.419], [4.952, 4.518, 1.762], [5.844, 5.877, 3.526], [8.983, 0.918, 14.183], [0.376, 5.805, 0.02]]}}, "structure_relaxed_by_dft": {"cubic_cell_side_angstrom": 14.368, "positions_angstrom": {"Ge": [[14.077, 9.401, 7.134], [7.811, 5.327, 6.672], [14.072, 11.889, 6.568], [12.401, 13.829, 14.216], [13.347, 1.493, 9.548], [11.653, 12.14, 5.853], [4.961, 8.368, 11.766], [0.854, 13.06, 8.374]], "Se": [[7.448, 7.063, 2.45], [5.581, 12.415, 2.682], [8.414, 13.884, 4.64], [6.82, 0.261, 0.192], [13.843, 2.862, 2.185], [9.109, 7.238, 6.17], [5.02, 2.601, 12.335], [6.473, 4.243, 4.992], [1.77, 7.11, 1.077], [1.919, 4.185, 13.566], [3.325, 11.246, 5.408], [0.625, 2.391, 11.075], [12.134, 9.528, 5.31], [4.844, 12.078, 12.166], [10.586, 6.331, 10.869], [5.03, 6.45, 13.326], [2.791, 9.559, 8.532], [11.126, 2.311, 10.017], [12.77, 1.83, 13.418], [0.97, 7.58, 4.576], [7.824, 10.182, 4.694], [4.785, 12.639, 8.529], [7.116, 10.179, 14.325], [3.685, 9.91, 0.777], [12.608, 6.03, 6.677], [8.997, 2.694, 12.791], [4.81, 7.716, 4.622], [12.586, 8.281, 1.98], [0.792, 4.303, 7.946], [1.462, 14.097, 3.621], [1.469, 13.196, 12.864], [4.343, 5.315, 7.974], [9.467, 10.178, 10.562], [1.762, 6.585, 10.473], [1.77, 9.699, 12.178], [12.133, 13.555, 3.833], [4.798, 0.447, 5.297], [7.1, 5.312, 10.642], [2.403, 3.338, 4.496], [13.626, 6.972, 12.613], [9.614, 3.813, 6.943], [4.234, 2.346, 1.782], [12.792, 9.012, 9.218], [6.97, 4.228, 0.753], [0.583, 10.834, 2.886], [11.45, 12.683, 9.332], [10.027, 8.179, 13.757], [9.287, 12.088, 1.746], [10.53, 5.09, 3.536], [10.093, 1.438, 1.797], [13.165, 2.236, 5.586], [6.856, 8.289, 8.68], [10.19, 13.848, 12.814], [12.659, 10.791, 12.439], [3.501, 1.634, 8.68], [11.148, 4.706, 0.018]], "Si": [[5.009, 4.772, 11.699], [1.267, 12.063, 4.754], [5.864, 2.337, 0.172], [2.569, 1.067, 5.157], [0.136, 3.602, 4.303], [9.388, 8.167, 11.571], [13.495, 13.505, 9.999], [13.594, 12.912, 12.263], [2.741, 11.811, 9.201], [11.42, 6.494, 13.017], [2.626, 11.741, 11.561], [6.428, 8.869, 3.436], [12.433, 6.201, 2.938], [5.676, 10.346, 1.781], [3.685, 13.229, 6.581], [5.069, 10.162, 13.349], [13.836, 5.874, 4.738], [0.06, 2.183, 7.497], [10.075, 13.82, 3.028], [13.759, 9.116, 3.778], [7.132, 7.733, 10.895], [1.89, 0.6, 7.349], [2.054, 3.176, 9.488], [13.111, 4.811, 1.247], [3.351, 5.034, 10.041], [10.593, 5.539, 5.774], [3.257, 5.562, 0.405], [2.875, 8.56, 10.552], [7.708, 12.117, 3.427], [11.757, 10.641, 10.334], [10.946, 1.643, 12.153], [6.392, 6.063, 8.481], [4.905, 4.561, 1.84], [5.827, 5.914, 3.61], [8.976, 0.935, 14.246], [0.339, 5.768, 14.221]]}}, "run_times": ["melt and quench on a learned NEP in LAMMPS, and an anneal on PET-MAD-S 1.6, 6 runs (100 atoms): 736 to 1,234 s each on 4 vCPUs (AMD EPYC, Intel Xeon).", "r²SCAN+rVV10 relaxation in VASP, 6 runs (100 atoms): 340 to 2,142 s each on 16 vCPUs (AMD EPYC, Intel Xeon).", "r²SCAN response to a field in VASP, 3 runs (100 atoms): 1,290 to 1,538 s each on 16 vCPUs (AMD EPYC, Intel Xeon).", "r²SCAN+rVV10 force constants in VASP, 3 runs (100 atoms): 477 to 768 s each on 16 vCPUs (AMD EPYC, Intel Xeon).", "r²SCAN+rVV10 elastic constants in VASP, 6 runs (100 atoms): 780 to 1,358 s each on 16 vCPUs (AMD EPYC).", "HSE06 levels in VASP, 4 runs (100 atoms): 124 to 275 s each on 16 vCPUs (AMD EPYC, Intel Xeon).", "r²SCAN optical spectrum in VASP, 4 runs (100 atoms): 415 to 584 s each on 16 vCPUs (AMD EPYC).", "r²SCAN response to a field in VASP, with no result: 7,107 s on 16 vCPUs (AMD EPYC)."]}